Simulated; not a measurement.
{"formula": "Ag2AlBSe4", "space_group": "I-4", "property": "point defect", "of": {"defect": "Mg on Al's site"}, "method": {"name": "HSE06 supercell at one k-point, with the atoms held where r²SCAN left them after a search in PBEsol, and corrected for its size", "program": "VASP 6.6.1, with our DFT code for the band gap and the permittivities, and pydefect 0.10.1 for the correction"}, "notes": ["Charges from +1 to −1 were calculated, in a supercell of 48 atoms whose images lie 10.6 Å apart. There, at one mean-value k-point, away from Γ, VASP relaxed eight defect structures with PBEsol, and then, with r²SCAN, the best at each charge that the defect held. A relaxation stops, often at its first step in the second functional, once it is predicted to gain under 4 meV more in the first or 8 meV in the second, and that gain is counted. One that runs out of steps may have up to 50 meV left. The size correction (after Kumagai and Oba) uses a static permittivity of 8.7 to 9.8 by axis.", "Only the nearest neighbours are listed, so longer bonds may be left out.", "The remaining notes are on the crystal's structure and ground state.", "r²SCAN puts Cu's and Ag's filled d levels too high, so such a compound's gap is typically 0.6 to 1.1 eV too narrow, and can close."], "caution": "Some of these results are doubtful; see the notes after them.", "values": {"host_band_gap_eV": 2.36, "stable_charges": [0, -1], "transition_levels": [{"charges": "0/-1", "above_valence_band_eV": null, "below_conduction_band_eV": null}]}, "structure": {"cell": {"a": 5.87, "c": 10.145}, "sites": [["Ag", "2a", 0, 0, 0], ["Ag", "2c", 0, 0.5, 0.25], ["Al", "2b", 0, 0, 0.5], ["B", "2d", 0, 0.5, 0.75], ["Se", "8g", 0.191, 0.2773, 0.635]], "relaxed_in": "r²SCAN", "starting_structure": "a calculated one from the Alexandria database"}, "ground_state": {"method": "r²SCAN", "program": "our DFT code", "energy_above_hull_meV_per_atom": 37, "magnetic_order": "none"}, "notes_on_the_results": {"notes": ["VASP then ran HSE06 on two of the defect's structures and on the perfect cell, with the atoms held. Those are the states that were stable in r²SCAN or might become so, and the hybrid hasn't tested any other charge. The valence-band top is the perfect cell's highest level, moved by r²SCAN's step from its k-point to the true top, and the gap of 2.4 eV is HSE06's by our DFT code.", "A carrier is widely spread in the hybrid. In so small a cell its exchange with itself and the size correction then make its level too deep, so that isn't settled. In our tests such acceptors came out 0.15 to 0.35 eV deeper than measured.", "As the Fermi level rises through the gap, the defect's charge goes from 0 to −1. (0/−1) isn't settled, and came out 0.36 eV above the valence-band top and 2.00 eV below the conduction-band bottom. No positive state was found to be stable in the gap.", "Counting from the valence-band top, the study from r²SCAN's energies, in the same gap, has (0/−1) at 0.21 eV.", "At a charge of −1, it has 4 Se at 2.51 Å, where Al had 4 Se at 2.40 Å. At a charge of 0, with one unpaired electron, it has 4 Se at 2.52 Å, where Al had 4 Se at 2.40 Å.", "At a charge of 0 a carrier has a wide orbital, which in so small a cell gains up to 0.12 eV too much by exchange with itself, so it may be bound that much less."], "on_the_method": {"known_error": "Only two deep acceptors' levels were checked, which were 0.06 and 0.13 eV deeper than measured."}}, "run_times": {"this_property": ["Our DFT code, r²SCAN single point (8 atoms, 4×4×4 k-mesh): 5 s on 4 vCPUs (AMD EPYC 9R45).", "Our DFT code, HSE06 single point with band energies (8 atoms, 4×4×4 k-mesh, bands at 1 k-point): 47 s on 16 vCPUs (AMD EPYC).", "Our DFT code, r²SCAN single point with band energies (8 atoms, 5×5×5 k-mesh, bands at 4 k-points): 10 s on 4 vCPUs (AMD EPYC).", "Our DFT code, r²SCAN DFPT Γ-point phonons, permittivity and Born charges with their ground state (8 atoms, 5×5×5 k-mesh, further k-points of its own for the field's response): 48 s on 16 vCPUs (AMD EPYC).", "pydefect, finite-size charge corrections, 8 runs: 2 s each on 4 vCPUs (AMD EPYC), summing to 16 s.", "Its runs, timed or not, include those on the perfect crystal, and the semilocal search for the defect's structures."]}}